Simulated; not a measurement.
{"formula": "MgRh2Ga", "space_group": "P4/mmm", "property": "Bader charges", "method": {"name": "r²SCAN, with Bader's analysis of the density", "program": "our DFT code", "known_error": "In our tests on over 100 crystals, our DFT code's and VASP's mean charges of an element differed by 0.01 e in the median, and by about 0.3 e at most, in perchlorates, where our DFT code's match a calculation with all the electrons."}, "notes": ["A Bader charge is not an oxidation state: in a salt it's usually smaller, and in an alloy it also counts how the atoms share the space.", "Our own script averages the atoms' charges, and gives any maximum of the density on a bond between two like atoms of a non-metal or metalloid to those atoms.", "Electrons between the atoms, as in an electride, count as an atom's unless the density has a maximum there."], "values": {"mean_charges_e": {"Mg": 1.59, "Rh": -1.1, "Ga": 0.61}, "mean_basin_volumes_Å3": {"Mg": 5.1, "Rh": 20.0, "Ga": 11.1}}, "structure": {"cell": {"a": 3.035, "c": 6.103}, "sites": [["Mg", "1a", 0, 0, 0], ["Rh", "2h", 0.5, 0.5, 0.2658], ["Ga", "1b", 0, 0, 0.5]], "relaxed_in": "r²SCAN", "starting_structure": "a calculated one from the Open Quantum Materials Database"}, "ground_state": {"method": "r²SCAN", "program": "our DFT code", "energy_above_hull_meV_per_atom": 19, "magnetic_order": "none"}, "notes_on_the_results": {"notes": ["The remaining notes are on the crystal's structure and ground state.", "The crystal lies 19 meV per atom above another structure of this formula, one from the Materials Project in space group Fm-3m."]}, "run_times": {"this_property": ["Our DFT code, r²SCAN single point with Bader charges (4 atoms, 3,872 k-points): 10 s on 4 vCPUs (AMD EPYC)."]}}